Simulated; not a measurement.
{"formula": "CaTi(PO4)2", "space_group": "P-3m1", "property": "relaxed structure and formation energy", "method": {"name": "r²SCAN", "program": "dft", "known_error": "On oxides and halides in our tests, it missed measured formation enthalpies by 0.07 eV per atom and volumes by 1% on average. Its competing phases and elements may have used any of our builds. Put on one zero, their energies agreed within 0.13 meV per atom in nine of ten, but about one magnetic run in fifty ended in another state."}, "notes": ["A learned potential took the relaxation's first steps, and DFT finished it. No distortion of lower symmetry was looked for, except any that an order of spins or orbitals brings, so the crystal may be unstable against one.", "The hull is built from a list of measured and predicted phases of these elements, in the same method. Most of those were relaxed by a learned potential and then loosely by DFT, which in a few left the potential's cell as it was.", "In our tests the cohesive energies of 22 transition metals missed by 0.4 eV per atom on average, and a compound carries its elements' errors in proportion.", "A label such as O1 counts that element's sites, in the structure's order.", "The formation energy is relative to fcc Ca, ω-Ti (lower in r²SCAN than its usual form), black P (measured enthalpies usually start from red P or else from white P, which lies higher) and O₂ molecules.", "The gap in r²SCAN is typically 20 to 30% too narrow, by our tests."], "caution": "Some of these results are doubtful; see the notes after them.", "structure": {"cell": {"a": 5.109, "c": 6.492}, "sites": [["Ca", "1a", 0, 0, 0], ["Ti", "1b", 0, 0, 0.5], ["P", "2d", "1/3", "2/3", 0.2302], ["O", "2d", "1/3", "2/3", -0.0004], ["O", "6i", 0.1701, 0.8299, 0.3147]], "relaxed_in": "r²SCAN", "before_relaxation": {"source": "a calculated one from the Alexandria database", "space_group": "P-3m1", "cell": {"a": 5.158, "c": 6.611}, "sites": [["Ca", "1a", 0, 0, 0], ["Ti", "1b", 0, 0, 0.5], ["P", "2d", "1/3", "2/3", 0.2336], ["O", "2d", "1/3", "2/3", 0.0052], ["O", "6i", 0.1702, 0.8298, 0.3166]]}}, "values": {"formation_energy_eV_per_atom": -2.874, "energy_above_hull_meV_per_atom": 54, "cohesive_energy_eV_per_atom": 5.9, "band_gap_eV": 2.55, "gap_is_direct": false, "least_direct_gap_eV": 2.7, "density_g_per_cm3": 3.14, "volume_Å3_per_atom": 12.23, "magnetic_order": "none", "dimensions_of_bonding": 3, "is_polar": false, "nearest_neighbours_Å": {"P–O": 1.5, "Ti–O": 1.93, "Ca–O": 2.54}, "neighbours": {"Ca": "12 O (6 at 2.54 and 6 at 2.95 Å)", "Ti": "6 O at 1.93 Å [TiO₆ octahedron, angles 85 to 95°]", "P": "4 O (1 at 1.50 and 3 at 1.54 Å)", "O1": "1 P at 1.50 Å and 3 Ca at 2.95 Å", "O2": "1 P at 1.54 Å, 1 Ti at 1.93 Å (P–O–Ti 162°) and 1 Ca at 2.54 Å"}, "shortest_distances_of_other_pairs_Å": {"Ca–Ti": 3.25}, "lowest_mixture_of_other_formulas": [{"formula": "CaTi4(PO4)6", "space_group": "R-3", "share_of_atoms": 0.583, "formation_energy_eV_per_atom": -2.848, "structure_is_from": "the Materials Project"}, {"formula": "Ca2P2O7", "space_group": "P4_1", "share_of_atoms": 0.367, "formation_energy_eV_per_atom": -3.003}, {"formula": "TiO2", "space_group": "I4_1/amd", "share_of_atoms": 0.05, "formation_energy_eV_per_atom": -3.326, "structure_is_from": "the Materials Project"}], "energy_above_that_mixture_meV_per_atom": 54}, "notes_on_the_results": {"notes": ["Through its 12 O, Ca shares faces with 2 Ti, and edges with 6 Ca and 6 P. Through its 6 O, Ti shares faces with 2 Ca, and corners with 6 P. Through its 4 O, P shares edges with 3 Ca, and corners with 3 Ti.", "Another structure of this formula, one built by analogy with a form of CaGeP₂O₈, in space group C2/c, lies 49 meV per atom below the crystal. That structure has a formation energy of −2.923 eV per atom and 12.1 Å³ per atom, and is listed with 24 atoms in its primitive cell. On its own mesh of k-points, that structure's gap is 3.0 eV in r²SCAN.", "The TiO₂ in the mixture lies 14 meV per atom below its usual form, which is in space group P4_2/mnm (COD 9001681).", "No moments survive from a start with parallel spins.", "The band gap is indirect, from K to Γ. The least direct gap lies at a point near k = (0.04, 0, 0). Here k is in the reciprocal axes of the conventional cell."]}, "run_times": {"relaxation_and_ground_state": ["The learned potential PET-MAD, first guess at the structure, which DFT may not use (12 atoms): 12 s on 4 vCPUs (Intel Xeon).", "r²SCAN single point, 2 runs (12 atoms): 10 s (288 k-points) and 13 s (100 k-points, spin-polarised) on 4 vCPUs (Intel Xeon).", "r²SCAN relaxation (12 atoms, 100 k-points, 4 steps): 10 s on 4 vCPUs (Intel Xeon).", "r²SCAN single point with band energies, 3 runs (12 atoms, 100 k-points): from 9 s (bands at 21 k-points) to 17 s (bands at 79 k-points) on 4 vCPUs (Intel Xeon), summing to 36 s.", "Together these used 5.4 vCPU-minutes."]}}